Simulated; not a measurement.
{"formula": "KCu4Se3", "space_group": "P4/mmm", "property": "relaxed structure and formation energy", "method": {"name": "r²SCAN", "program": "dft", "known_error": "On compounds other than oxides and halides in our tests, it missed measured formation enthalpies by 0.06 eV per atom and volumes by 1.6% on average. Its competing phases and elements may have used one too. Put on one zero, their energies agreed within 0.13 meV per atom in nine of ten, but about one magnetic run in fifty ended in another state."}, "notes": ["A learned potential took the relaxation's first steps, and DFT finished it. No distortion of lower symmetry was looked for, except any that an order of spins or orbitals brings, so the crystal may be unstable against one.", "The hull is built from a list of measured and predicted phases of these elements, in the same method. Most of those were relaxed by a learned potential and then loosely by DFT, which in a few left the potential's cell as it was.", "In our tests the cohesive energies of 22 transition metals missed by 0.4 eV per atom on average, and a compound carries its elements' errors in proportion.", "The states at the Fermi level are averaged over about 0.1 eV.", "A label such as Se1 counts that element's sites, in the structure's order.", "The formation energy is relative to bcc K, fcc Cu and trigonal Se.", "Our list of phases has no other structure of this formula, so none was compared."], "structure": {"cell": {"a": 3.975, "c": 9.829}, "sites": [["K", "1a", 0, 0, 0], ["Cu", "4i", 0, 0.5, 0.339], ["Se", "1b", 0, 0, 0.5], ["Se", "2h", 0.5, 0.5, 0.1996]], "relaxed_in": "r²SCAN", "before_relaxation": {"source": "a measured one from the Crystallography Open Database", "space_group": "P4/mmm", "cell": {"a": 4.019, "c": 9.72}, "sites": [["K", "1a", 0, 0, 0], ["Cu", "4i", 0, 0.5, 0.3385], ["Se", "1b", 0, 0, 0.5], ["Se", "2h", 0.5, 0.5, 0.1989]]}}, "values": {"formation_energy_eV_per_atom": -0.452, "energy_above_hull_meV_per_atom": 13, "cohesive_energy_eV_per_atom": 3.45, "band_gap_eV": 0.0, "states_at_fermi_level_per_eV_per_atom": 0.37, "unenhanced_sommerfeld_coefficient_mJ_per_K2_per_mol_of_atoms": 0.88, "density_g_per_cm3": 5.67, "volume_Å3_per_atom": 19.42, "magnetic_order": "none", "dimensions_of_bonding": 3, "is_polar": false, "nearest_neighbours_Å": {"Cu–Se": 2.41, "K–Se": 3.43}, "neighbours": {"K": "8 Se at 3.43 Å [KSe₈ cube]", "Cu": "4 Se (2 at 2.41 and 2 at 2.54 Å) and 4 Cu at 2.81 Å [CuSe₄ tetrahedron, angles 103 to 111°]", "Se1": "8 Cu at 2.54 Å", "Se2": "4 Cu at 2.41 Å and 4 K at 3.43 Å"}, "shortest_distances_of_other_pairs_Å": {"K–Cu": 3.88, "K–K": 3.98}, "lowest_mixture_of_other_formulas": [{"formula": "KCu2Se2", "space_group": "I4/mmm", "share_of_atoms": 0.625, "formation_energy_eV_per_atom": -0.648, "structure_is_from": "the Materials Project"}, {"formula": "Cu3Se2", "space_group": "P-42_1m", "share_of_atoms": 0.312, "formation_energy_eV_per_atom": -0.191, "structure_is_from": "the Materials Project"}, {"formula": "Cu", "share_of_atoms": 0.062}], "energy_above_that_mixture_meV_per_atom": 13}, "measured": ["Measured at an unlisted temperature: a = 4.019 Å and c = 9.720 Å (Stoll et al., Acta Crystallographica C, 1999; COD 2008300). The relaxed volume is 1.1% smaller. In the measured cell, the relaxed fractional coordinates put every atom within 0.01 Å of its measured place.", "Measured: band gap 0 eV (metallic, no gap)."], "notes_on_the_results": {"notes": ["Through its 4 Se, Cu shares edges with 5 Cu, and corners with 10 Cu (Cu–Se–Cu 103 to 180°). That count leaves out K.", "The relaxed crystal is itself among the listed phases, one from the Materials Project, and the Materials Project or the COD lists a sample in its space group.", "No lower state came from starting with parallel spins."]}, "run_times": {"relaxation_and_ground_state": ["The learned potential PET-MAD, first guess at the structure, which DFT may not use (8 atoms): 10 s on 4 vCPUs (Intel Xeon).", "r²SCAN single point, 5 runs (8 atoms): from 8 s (196 k-points, light settings) to 15 s (588 k-points) on 4 vCPUs (AMD EPYC), summing to 56 s.", "r²SCAN relaxation (8 atoms, 256 k-points, 4 steps): 16 s on 4 vCPUs (AMD EPYC).", "r²SCAN single point with band energies (8 atoms, 294 k-points, bands at 149 k-points): 18 s on 4 vCPUs (AMD EPYC).", "Together these used 6.7 vCPU-minutes."]}}